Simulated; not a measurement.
{"what": "One Xe atom of 6.8 eV hits bare Pt(111), at 45° from the normal, as an ion from a plasma would", "aimed_at": "point 21 of an evenly scattered sequence, travelling at 196° from the x axis", "series": "Other records change one of the energy, the projectile, the angle, the aim and the surface.", "method": "Born–Oppenheimer dynamics on r²SCAN forces from plane-wave PAW DFT in VASP, at a cutoff of 400 eV, with the PAW files Pt and Xe_GW, the Γ point, Gaussian smearing of 0.2 eV and no dipole correction. Our script moved the atoms by velocity Verlet, with a varying time step. The slab was relaxed in r²SCAN, to forces of 0.02 eV/Å, and starts at rest, with no thermal or zero-point motion. The Xe arrives as a neutral atom with 6.8 eV far from the surface, and stands for an ion that has been neutralised on its way in. The atoms at the slab's back are on weak springs, with friction and a mass of at least 16 daltons, so that they take up the shock as a deep solid would. Atoms over 5.5 Å to the side of the first contact have a weaker friction, which takes up what would have spread sideways, unless the projectile has touched them or they're off their sites. Spin-polarised states are tried as atoms come loose, but only for H and for those with two or more unpaired electrons when free, and not always for fast ones, which can be taken out from 1 Å beyond a bond's length. If a trial's state is lower, and the atom or group that gains the moment is loose, that gets the difference back as motion, having been pulled back by too high a state. Otherwise the difference is lost. Whatever comes clear of the slab is taken out of the cell, and its energy is corrected for the rest of its way by calculating it and the slab apart. The run ends 60 fs after the last atom had 1 eV or was on its way out, or at a limit of time or steps. It goes on for up to 510 fs after the hardest collision while a halogen, or a projectile heavier than He, is driven in and most of the energy is potential, since it may then rebound. If a bond has changed, an atom other than H is over 2 Å from its place, or the slab has gained or lost an atom, it's then relaxed with its back held, which is a sudden quench.", "surface": "The slab was cut from the bulk crystal, with 5 atomic layers. The lowest 2 are held at the bulk's places. For this impact it was repeated sideways, to 2.33 times the area. The cell is Pt₁₄₀, over 187 Å², and 9.0 Å thick. Here only 28 atoms count as its back, and the rest are free.", "known_errors": "This is one trajectory, and no yield or mean. The first collision changes smoothly with the aim and the energy, but what leaves and what damage stays can change wholly with a shift of a few tenths of an Å, as a real surface's vibrations would bring. The surface is undamaged, where one under a plasma is soon disordered. The electrons stay in their ground state, so an ion's neutralisation energy and any heating of the electrons are left out. The usual cells' sizes and frictions were tested with the learned potential NEP89 and a ZBL repulsion, on 780 impacts of Ar at 25 to 75 eV on 13 surfaces, against cells of about 800 to 1,500 atoms, which for the amorphous ones were wider but no deeper. The projectile's fate was the same in 97%, and the energy that it kept differed by a mean 0.4% of the impact's. Where either cell lost an atom off its top, both lost as many in about 70%. The counts of broken bonds differed by 28% of their mean. In r²SCAN this method passed our check against measured scattering and trapping of noble gases on Pt and W, which doesn't test damage or sputtering. For Xe of 4 to 14 eV on Pt(111), the 89 of 96 trajectories that left at the measured angles lost a mean 47% of their energy, against 53% measured at 800 K (Rettner, Barker and Bethune, Phys. Rev. Lett. 67, 2183 (1991), read off a later replot). Their mean error was 11% of the loss, and 34% of its larger changes, of which 94% had the right sign. That met the mark that we had set beforehand. Of He atoms of 8, 15 and 25 eV on W(100), in a narrower cell of 64 atoms with the c(2×2) reconstruction, 0 of 32, 4 of 32, 9 of 32 weren't reflected, which a thin slab and a short run overstate, against 1%, 6%, 20% measured (van Gorkum and Kornelsen, Radiat. Eff. 52, 25 (1980)). That met the mark that we had set beforehand.", "depths": "Depths count down from the host's top, which is the highest atom of its own elements in the slab at rest, outside any loose molecule, and are negative above that. Bonds are judged by distance.", "first_atoms_near_the_line_of_flight_in_r²SCAN": [{"atom": "Pt", "depth_Å": 0.0, "off_the_line_by_Å": 1.69, "bonded_to": "9 Pt", "its_shortest_bond_Å": 2.77, "Bader_charge_e": -0.05}, {"atom": "Pt", "depth_Å": 0.0, "off_the_line_by_Å": 0.41, "bonded_to": "9 Pt", "its_shortest_bond_Å": 2.77, "Bader_charge_e": -0.05}, {"atom": "Pt", "depth_Å": 2.33, "off_the_line_by_Å": 1.67, "bonded_to": "12 Pt", "its_shortest_bond_Å": 2.78, "Bader_charge_e": 0.04}, {"atom": "Pt", "depth_Å": 2.33, "off_the_line_by_Å": 1.54, "bonded_to": "12 Pt", "its_shortest_bond_Å": 2.77, "Bader_charge_e": 0.04}], "outcome_in_r²SCAN": "The Xe is reflected, and keeps 4.62 eV (68.0% of its energy). Nothing else leaves within 415 fs. No bond is left broken or new.", "the_trajectory_in_r²SCAN": {"fs": 415, "steps": 87, "the_projectile's_greatest_depth_Å": -2.01, "its_closest_approaches_Å": {"Pt": 2.21}, "what_came_clear": [{"what": "Xe", "through": "the top", "clear_after_fs": 355, "kinetic_energy_far_away_eV": 4.62, "degrees_from_the_normal": 61, "turned_by_degrees": 74, "cost_of_the_rest_of_its_way_when_taken_out_eV": 0.04}], "greatest_kinetic_energy_of_one_of_the_slab's_atoms_eV": {"Pt": {"in_the_trajectory": 1.05, "from_a_head-on_collision_of_two_free_atoms": 6.54}}, "where_the_energy_is_at_the_end_eV": {"the_motion_of_all_that_left": 4.62, "the_motion_of_all_that_stayed": 0.81, "potential_energy": 0.9, "taken_up_by_friction": 0.47, "lost_by_the_total's_error": -0.01}, "some_steps": {"columns": ["fs", "the projectile's depth, Å", "its kinetic energy, eV", "its nearest atom, Å", "the slab's kinetic energy, eV", "the potential energy, eV"], "rows": [[1.3, -4.27, 6.86, "Pt 4.46", 0.0, -0.07], [24.0, -3.76, 6.91, "Pt 4.04", 0.0, -0.1], [44.4, -3.3, 6.92, "Pt 3.46", 0.0, -0.11], [64.8, -2.84, 6.82, "Pt 2.91", 0.0, -0.01], [85.6, -2.39, 6.13, "Pt 2.42", 0.02, 0.66], [104.0, -2.1, 4.36, "Pt 2.21", 0.36, 2.12], [109.1, -2.05, 4.08, "Pt 2.22", 0.6, 2.13], [135.6, -2.03, 4.2, "Pt 2.64", 1.15, 1.45], [187.1, -2.45, 4.63, "Pt 2.66", 0.88, 1.27], [236.4, -3.09, 4.74, "Pt 3.40", 0.75, 1.25], [285.7, -3.76, 4.72, "Pt 3.92", 0.95, 1.02], [335.2, -4.41, 4.67, "Pt 4.47", 1.06, 0.85], [379.0, null, null, null, 0.93, 0.9]]}}, "the_hardest_collision": {"about": "The step with the greatest force on the projectile, before anything had left. Its potential energy counts from the slab at rest and the projectile far away, and is a single point in each method on r²SCAN's structures. ", "fs": 104.0, "depth_Å": -2.1, "nearest_atom": "Pt", "distance_Å": 2.21, "r²SCAN_force_eV_per_Å": 9.5, "the_projectile's_kinetic_energy_eV": 4.36, "potential_energy_eV": {"r²SCAN": 2.12, "r²SCAN+rVV10": 1.81, "PBEsol": 1.69, "RPBE": 2.85}, "the_methods'_spread": "1.16 eV, which is 17% of the impact's energy"}, "starting_structure": {"about": "36 atoms at and beneath the first contact, relaxed in r²SCAN. All places are in Cartesian Å, with x and y from the aim, and z from the host's top. The line of flight crosses x = y = 0 at z = 2.00.", "cell": [[14.422, 2.776, 0.0], [-9.615, 11.102, 0.0], [0.0, 0.0, 23.0]], "atoms": ["Pt 2.62 1.82 0.00", "Pt 0.22 -2.34 0.00", "Pt -2.18 -0.95 0.00", "Pt -2.18 1.82 0.00", "Pt 5.03 0.43 0.00", "Pt 2.63 -3.73 0.00", "Pt 2.62 4.60 0.00", "Pt 5.03 3.21 0.00", "Pt 0.22 -5.12 0.00", "Pt -4.59 0.43 0.00", "Pt 0.22 5.98 0.00", "Pt 0.22 0.44 0.00", "Pt 2.62 -0.96 0.00", "Pt 0.22 3.21 0.00", "Pt 5.03 -2.34 0.00", "Pt -2.18 -3.73 0.00", "Pt -2.18 4.60 0.00", "Pt 1.83 0.43 -2.33", "Pt -0.58 -0.95 -2.33", "Pt -0.58 1.82 -2.33", "Pt 1.82 -2.34 -2.33", "Pt 1.82 3.21 -2.33", "Pt 4.23 -0.95 -2.33", "Pt 4.23 1.82 -2.33", "Pt -2.98 0.44 -2.33", "Pt -0.58 -3.73 -2.33", "Pt -0.58 4.60 -2.33", "Pt -2.98 -2.34 -2.33", "Pt -2.98 3.21 -2.33", "Pt 4.23 -3.73 -2.33", "Pt 4.23 4.60 -2.33", "Pt 1.02 -0.95 -4.62", "Pt 1.02 1.83 -4.62", "Pt 3.43 0.44 -4.62", "Pt -1.38 0.44 -4.62", "Pt 3.43 -2.34 -4.62"]}, "run_times": ["r²SCAN relaxation in VASP (140 atoms): 4,048 s on 32 vCPUs (AMD EPYC).", "single points of a free atom or molecule in VASP, in several spin states (r²SCAN) (1 atoms): 139 s on 16 vCPUs (AMD EPYC).", "a leg of a r²SCAN trajectory in VASP (141 atoms): 9,000 s on 32 vCPUs (AMD EPYC).", "single points in VASP (r²SCAN, r²SCAN+rVV10, PBEsol, RPBE), 2 runs (140 to 141 atoms): 1,076 to 1,139 s each on 32 vCPUs (AMD EPYC, Intel Xeon).", "single points of a free atom or molecule in VASP, in several spin states (r²SCAN, r²SCAN+rVV10, PBEsol, RPBE) (1 atoms): 111 s on 16 vCPUs (AMD EPYC).", "r²SCAN single point in VASP, with Bader's charges by critic2 (140 atoms): 1,088 s on 32 vCPUs (Intel Xeon)."]}